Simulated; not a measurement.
{"formula": "Ti3Al", "space_group": "Pm-3m", "property": "surface energy and work function", "of": {"face": "(1 1 0)", "terminations": ["2 Ti, with TiAl at 1.43 Å beneath it as cut", "TiAl, with 2 Ti at 1.43 Å beneath it as cut"]}, "method": {"name": "r²SCAN on a slab", "program": "dft", "known_error": "In our r²SCAN tests on four faces of Fe and Ni, work functions were 0.25 to 1.0 eV too low, and Fe's mean surface energy matched measurement; other magnets' are untested."}, "notes": ["The slab was started in the crystal's magnetic order, and no other was tried at the face.", "The surface stress is rough: in our test on one face of a metal, it went from 0.8 to 1.9 N/m with the mesh and the thickness.", "The moments are sizes, for each element's outermost atoms, however deep those lie. Each is within a sphere whose radius is about 0.4 of its atom's shortest bond, so a change in that bond at the face changes the value by that alone.", "The cut breaks 25.9 Ti–Al (2.86 to 2.87 Å) and 25.9 Ti–Ti (2.86 to 2.87 Å) bonds per nm², for the two new faces together.", "The slab's two sides differ, so its energy and stress are their means, and any pair of numbers is in the order of the terminations.", "The slab is bare and stoichiometric. A learned potential (PET-OMat) chose its cut and starting positions, from which r²SCAN relaxed it, with its middle held. A reconstruction may have been missed, and no other thickness was tried."], "caution": "Some of these results are doubtful; see the notes after them.", "values": {"mean_surface_energy_J_per_m2": 2.2, "work_function_eV": [3.29, 3.78], "mean_tensile_surface_stress_averaged_over_directions_N_per_m": 1.2, "outer_atoms_move_out_from_slab_middle_A": [{"Ti": -0.11}, {"Ti": -0.07, "Al": -0.08}], "moment_within_spheres_of_topmost_atoms_μB": [{"Ti": {"least": 0.82, "greatest": 1.12}}, {"Ti": 0.99}], "their_moment_within_spheres_in_the_crystal_μB": [{"Ti": 0.45}, {"Ti": 0.0}]}, "structure": {"cell": {"a": 4.048}, "sites": [["Ti", "3c", 0, 0.5, 0.5], ["Al", "1a", 0, 0, 0]], "relaxed_in": "r²SCAN", "starting_structure": "a calculated one from the Alexandria database", "slab": {"atoms": 32, "thickness_A": 11.5, "surface_cell": {"a": 5.74, "b": 8.06, "gamma": 90.0}}}, "ground_state": {"method": "r²SCAN", "program": "dft", "energy_above_hull_meV_per_atom": 28, "magnetic_order": "antiferromagnetic"}, "notes_on_the_results": {"notes": ["Those differ slightly, which adds to the error of any difference between the runs, and can by itself fail a check.", "Another cut of this face gives 2.26 J/m².", "The remaining notes are on the crystal's structure and ground state.", "The crystal lies 28 meV per atom above another structure of this formula, one from the Materials Project in space group P6_3/mmc.", "DFT often gives a metal weak moments that the real one lacks, so this one's may not be real.", "In its magnetic order, a distortion strains the crystal by up to 0.4%, which is averaged out in the structure that is given."]}, "run_times": {"this_property": ["The learned potential PET-OMat, first guess at the structure, which DFT may not use (8 atoms): 7 s on 4 vCPUs (AMD EPYC).", "The learned potential PET-OMat, screening and relaxations of candidate slabs, 3 runs (at most 96 atoms): from 23 s (1 face) to 78 s (8 faces) on 16 vCPUs (AMD EPYC), summing to 2.2 min.", "r²SCAN relaxation in a fixed cell, 2 runs (spin-polarised, cell with vacuum): 8.4 min (32 atoms, 35 k-points, 4 steps) and 14 min (40 atoms, 28 k-points, 5 steps) on 16 vCPUs (AMD EPYC).", "r²SCAN single point, 6 runs (spin-polarised): from 20 s (8 atoms, 1,764 k-points) to 13 min (40 atoms, 60 k-points, cell with vacuum) on 16 vCPUs, summing to 19 min.", "r²SCAN relaxation in a fixed cell, 2 runs (spin-polarised, cell with vacuum): 3.2 min (32 atoms, 35 k-points, 4 steps) and 9.8 min (16 atoms, 81 k-points, 10 steps) on 16 vCPUs.", "r²SCAN single point (32 atoms, 70 k-points, spin-polarised, cell with vacuum): 5.8 min on 16 vCPUs (AMD EPYC).", "Together these used 17 vCPU-hours.", "These runs were for 4 cuts of its faces together."]}}